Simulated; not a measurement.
{"formula": "Ba2Zn2Si", "space_group": "C2/m", "property": "magnetic moments under pressure", "method": {"name": "r²SCAN, from cells of slightly less and more volume with the shape and atoms relaxed, at 0 K", "program": "dft", "known_error": "In our tests of r²SCAN on three strongly magnetic metals, the net moment's fall with pressure was within 12% of the measured one in two of them, but three times too small in YFe₂, and in 29 crystals whose d ln m/d ln V was 1 or more, another meta-GGA found no magnetic order in half, and typically differed by a factor of two in the rest."}, "caution": "The crystal's structure or ground state is in some doubt; see the notes after the results.", "values": {"log_moment_slope_with_log_volume": null, "hydrostatic_bulk_modulus_GPa": 30.7}, "structure": {"cell": {"a": 12.474, "b": 4.35, "c": 12.108, "beta": 111.84}, "sites": [["Ba", "4i", 0.0965, 0, 0.3975], ["Ba", "4i", 0.3049, 0, 0.8701], ["Zn", "4i", 0.0356, 0, 0.907], ["Zn", "4i", 0.3728, 0, 0.3555], ["Si", "4i", 0.4323, 0, 0.1781]], "relaxed_in": "r²SCAN", "starting_structure": "a calculated one from the Alexandria database"}, "ground_state": {"method": "r²SCAN", "program": "dft", "energy_above_hull_meV_per_atom": 49, "magnetic_order": "ferromagnetic", "kind_of_order_is_decided_in_this_method": false}, "notes_on_the_results": {"notes": ["With 2% less and more volume (steps of 0.02 in ln V), and the shape and atoms relaxed, in the same magnetic order, the pressure changes by +0.64 and −0.59 GPa, which is a bulk modulus of 30.7 GPa. Each 1% of volume changes a by 0.30%, b by 0.28% and c by 0.38%, and the angles too.", "The moments are too weak for a slope, at 0.049 μB per atom. From the squeezed cell to the stretched one, the integral of the spin density's size is 0.039, 0.049 and 0.057 μB per atom.", "The remaining notes are on the crystal's structure and ground state.", "The magnetic order is undecided, since a rougher run with opposed spins, which are slight within the atomic spheres, ended near or below parallel spins and wasn't followed up. DFT often gives a metal weak moments that the real one lacks, so this one's may not be real."]}, "run_times": {"this_property": ["r²SCAN relaxation in a fixed cell, 9 runs (10 atoms, 288 k-points, spin-polarised): from 37 s (2 steps) to 2.4 min (3 steps) on 16 vCPUs, summing to 11 min."]}}